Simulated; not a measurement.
{"formula": "Ge3O4", "space_group": "P4_2/mbc", "property": "point defect", "of": {"defect": "Ge vacancy", "site": ["Ge", "8h", 0.148, 0.1674, 0]}, "method": {"name": "r²SCAN supercell at one k-point, searched from several starting structures in PBEsol, corrected for its size, and set against HSE06's band edges", "program": "VASP 6.6.1, with our DFT code for the band edges and the permittivity, and pydefect 0.10.1 for the correction"}, "notes": ["The remaining notes are on the crystal's structure and ground state.", "The gap in r²SCAN is typically 20 to 30% too narrow, by our tests."], "caution": "Some of these results are doubtful; see the notes after them.", "values": {"host_band_gap_eV": 3.18, "stable_charges": [-1, -2], "further_charges_may_be_stable": true, "transition_levels": [{"charges": "-1/-2", "above_valence_band_eV": null, "below_conduction_band_eV": null}], "formation_energy_with_fermi_level_at_valence_band_top_eV": {"-1": null, "-2": 3.99}, "formation_energy_with_fermi_level_in_mid_gap_eV": 0.81, "growth_for_these_energies": {"favours_the_defect": "most", "chemical_potentials_from_elements_at_0_K_eV": {"Ge": 0.0}, "in_equilibrium_with": ["the phases into which the crystal would decompose, in its place", "elemental Ge"]}}, "structure": {"cell": {"a": 8.042, "c": 5.641}, "sites": [["Ge", "4d", 0, 0.5, 0.25], ["Ge", "8h", 0.148, 0.1674, 0], ["O", "8g", 0.3317, 0.8317, 0.25], ["O", "8h", 0.1023, 0.6203, 0]], "relaxed_in": "r²SCAN", "starting_structure": "a guess, made by putting other elements into another crystal's structure, and relaxing or resizing it with learned potentials"}, "ground_state": {"method": "r²SCAN", "program": "our DFT code", "energy_above_hull_meV_per_atom": 100, "magnetic_order": "none"}, "notes_on_the_results": {"notes": ["Charges from +2 to −2 were calculated, in a supercell of 56 atoms whose images lie 9.8 Å apart. There, at one mean-value k-point, away from Γ, VASP relaxed 15 defect structures with PBEsol, and then, with r²SCAN, the best at each charge that the defect held. A relaxation stops, often at its first step in the second functional, once it is predicted to gain under 4 meV more in the first or 8 meV in the second, and that gain is counted. One that runs out of steps may have up to 50 meV left. The size correction (after Kumagai and Oba) uses a static permittivity of 12.1 to 15.7 by axis. Of two sites it is on the one that is lowest at a charge of 0, by 2.02 eV in PBEsol. Its other charges were started only there, and on another site its levels may differ.", "Aligned by the mean electrostatic potential, HSE06's valence-band top lies 0.34 eV below r²SCAN's, and its conduction-band bottom 0.37 eV above r²SCAN's, whose gap is 2.47 eV with the supercell's settings. Unless it is said below, a deep level stays put while those edges move, so its depth changes by that edge's shift.", "The level (−1/−2) isn't settled: at a charge of −1, its hole might trap itself in so polar a crystal, and no distortion that would trap it was calculated. At a charge of 0 the hole has a wide orbital made of the band's own states, so that hole's energy is counted from the valence-band top, and moves with it from r²SCAN to HSE06.", "At a charge of 0, its 3 nearest O (at first 1.94 to 2.04 Å away) move about 0.1 Å outwards. At a charge of −2, its 3 nearest O (at first 1.94 to 2.04 Å away) move about 0.1 Å outwards.", "These energies put the crystal 100 meV per atom above its competing phases of other formulas, so it is taken as level with them, which narrows the chemical potentials' range or fixes them.", "These further numbers aren't settled. A state at a charge of +1 isn't counted, since a carrier is too loosely held for this method to be trusted on its energy. A state at a charge of −1 isn't counted, since a carrier might trap itself more deeply. If they are counted, then by r²SCAN's own states, at +1, 0, −1 and −2, (+1/0) lies 0.00 eV above the valence-band top, (0/−1) lies 0.05 eV above the valence-band top and (−1/−2) lies 0.35 eV above the valence-band top. A carrier in a wide orbital is counted from its band edge there, and moves with it from r²SCAN to HSE06. The energy of so spread a hole depends on the cell. At its one k-point, the perfect crystal's highest filled level lies 0.04 eV below the valence-band top.", "Two or more of the vacancy's holes can bond the anions around it in many ways, and the search began from few of those. In our tests on cations' vacancies a wider one lowered some states by over 1 eV, and changed the stable charges of 25 of 38, mostly by adding a positive one low in the gap. So at the charges that hold that many holes the energy may be too high, and a stable charge or a level may be missing or wrong. A separate search, for the crystal's doping limits, found this defect lower, with a formation energy at the valence-band top of 8.58 eV at a charge of −4, though perhaps on another site. So a stable charge or a level may be missing or wrong here. Whether a charge more positive than −1 is stable isn't known, since that turns on an energy that this method can't give.", "These numbers aren't settled, and are only for information. With the Fermi level at the valence-band top, the formation energy came out at 3.60 eV at a charge of 0 and 3.74 eV or less at −1. A bound isn't a run's energy, but that of the next charge with a weakly bound carrier added.", "O₂ is taken as no richer than at 1000 K and 1 bar, and all else is at 0 K. With the Fermi level less than 1.18 eV below the conduction-band bottom its energy is below zero, so it would form until it had pushed the Fermi level back. No growth is in equilibrium with so unstable a crystal. Its own atoms' chemical potentials are on average 0.10 eV higher than those that are used, and one element's may be many times that, which would shift the formation energies, but not the levels.", "HSE06 often makes so wide a gap too narrow, by a few tenths of an eV or, in the widest, by over 2 eV, so levels may lie further from one edge or both than is given, and one just inside the true gap may be missed. The edges' error also passes into the formation energies of charged states, and of those with a shallow or localised carrier.", "The remaining notes are on the crystal's structure and ground state.", "The crystal's relaxation began in space group Pbam with 28 atoms in the primitive cell, and ended within 0.03 Å of the higher symmetry of space group P4_2/mbc.", "Learned potentials relaxed some other structures of this formula and put them higher, and DFT didn't calculate them, so one may still be lower."], "on_the_method": {"known_error": "This sort of defect wasn't checked systematically, but donors' levels deeper than 0.1 eV were 0.4 eV from measured ones on average, and anion vacancies' 0.6 eV; formation energies were 0.5 eV off for Schottky and Frenkel pairs, nearly all in halides, and a like calculation of neutral oxygen vacancies was 0.8 eV off."}}, "run_times": {"this_property": ["Our DFT code, r²SCAN single point (28 atoms, 24 k-points): 12 s on 4 vCPUs (Intel Xeon).", "Our DFT code, HSE06 single point with band energies (28 atoms, 36 k-points, bands at 1 k-point): 1.7 min on 16 vCPUs (Intel Xeon).", "Our DFT code, r²SCAN single point with band energies (28 atoms, 54 k-points, bands at 4 k-points): 13 s on 4 vCPUs (Intel Xeon).", "Our DFT code, r²SCAN DFPT Γ-point phonons, permittivity and Born charges with their ground state (28 atoms, 48 k-points, further k-points of its own for the field's response): 97 s on 16 vCPUs (AMD EPYC).", "pydefect, finite-size charge corrections, 14 runs: 2 to 3 s each on 4 vCPUs (AMD EPYC), summing to 30 s.", "Its runs, timed or not, include those on the perfect crystal, and any on an element, but not those behind its hull of competing phases."]}}